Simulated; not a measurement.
{"formula": "Mn2HfSe6", "space_group": "C2/m", "property": "relaxed structure and formation energy", "method": {"name": "r²SCAN+rVV10", "program": "dft", "known_error": "On layered crystals in our tests, it missed measured formation enthalpies by 0.08 eV per atom and volumes by 1.9% on average. Its competing phases and elements may have used any of our builds. Put on one zero, their energies agreed within 0.13 meV per atom in nine of ten, but about one magnetic run in fifty ended in another state."}, "notes": ["A learned potential took the relaxation's first steps, and DFT finished it. No distortion of lower symmetry was looked for, except any that an order of spins or orbitals brings, so the crystal may be unstable against one.", "The values with spin–orbit coupling rest on a further run, with no atom moved and the spins started along c. All the others leave it out.", "The hull is built from a list of measured and predicted phases of these elements, in the same method. Most of those were relaxed by a learned potential and then loosely by DFT, which in a few left the potential's cell as it was.", "In our tests the cohesive energies of 22 transition metals missed by 0.4 eV per atom on average, and a compound carries its elements' errors in proportion.", "A label such as Se1 counts that element's sites, in the structure's order.", "Our list of phases has no other structure of this formula, so none was compared.", "Its gap is called direct or indirect in the zone of the magnetic cell, which is twice as large as the crystal's primitive cell and folds its bands.", "r²SCAN+rVV10 can choose the wrong magnetic order, or give one to a crystal that really has none."], "caution": "Some of these results are doubtful; see the notes after them.", "values": {"formation_energy_eV_per_atom": -0.946, "energy_above_hull_meV_per_atom": 26, "cohesive_energy_eV_per_atom": 4.26, "band_gap_eV": 0.24, "gap_is_direct": false, "least_direct_gap_eV": 0.46, "density_g_per_cm3": 6.24, "volume_Å3_per_atom": 22.55, "magnetic_order": "antiferromagnetic", "kind_of_order_is_decided_in_this_method": true, "net_moment_μB_per_formula_unit": 0.0, "formation_energy_with_spin_orbit_eV_per_atom": -0.945, "band_gap_with_spin_orbit_eV": 0.12, "dimensions_of_bonding": 2, "is_polar": false, "nearest_neighbours_Å": {"Mn–Se": 2.46, "Hf–Se": 2.65}, "neighbours": {"Mn": "6 Se at 2.46 to 2.52 Å [MnSe₆ octahedron, angles 87 to 96°]", "Hf": "6 Se (4 at 2.65 and 2 at 2.66 Å) [HfSe₆ octahedron, angles 87 to 93°]", "Se1": "3 Mn (1 at 2.46 and 2 at 2.49 Å)", "Se2": "2 Mn at 2.51 Å and 1 Hf at 2.66 Å", "Se3": "1 Mn at 2.52 Å and 2 Hf at 2.65 Å"}, "shortest_distances_of_other_pairs_Å": {"Mn–Hf": 3.58, "Mn–Mn": 3.61, "Hf–Hf": 3.63}, "lowest_mixture_of_other_formulas": [{"formula": "MnSe2", "space_group": "P-3m1", "share_of_atoms": 0.667, "formation_energy_eV_per_atom": -0.685, "structure_is_by_analogy": true}, {"formula": "HfSe2", "space_group": "P-3m1", "share_of_atoms": 0.333, "formation_energy_eV_per_atom": -1.545, "structure_is_from": "the Materials Project"}], "energy_above_that_mixture_meV_per_atom": 26}, "structure": {"cell": {"a": 13.764, "b": 3.631, "c": 8.472, "beta": 106.5}, "sites": [["Mn", "4i", 0.332, 0, 0.6701], ["Hf", "2a", 0, 0, 0], ["Se", "4i", 0.1503, 0, 0.521], ["Se", "4i", 0.1987, 0, 0.1457], ["Se", "4i", 0.478, 0, 0.2144]], "relaxed_in": "r²SCAN+rVV10", "before_relaxation": {"source": "a calculated one from the Alexandria database", "space_group": "C2/m", "cell": {"a": 15.251, "b": 3.618, "c": 8.875, "beta": 112.57}, "sites": [["Mn", "4i", 0.3332, 0, 0.6689], ["Hf", "2a", 0, 0, 0], ["Se", "4i", 0.1597, 0, 0.5189], ["Se", "4i", 0.1889, 0, 0.1524], ["Se", "4i", 0.4877, 0, 0.2111]]}}, "notes_on_the_results": {"notes": ["Through its 6 Se, Mn shares edges with 4 Mn and 2 Hf. Through its 6 Se, Hf shares edges with 4 Mn and 2 Hf.", "The strongest bonds, judged by their lengths, form layers, and the shortest contact between those is Se–Se at 3.66 Å.", "The formation energy is relative to antiferromagnetic δ-Mn (lower in r²SCAN+rVV10 than its usual form), hcp Hf and trigonal Se.", "The MnSe₂ in the mixture lies 50 meV per atom below a measured form, which is in space group Pa-3 (COD 1010097).", "Its band edges weren't searched for again with spin–orbit coupling, so its gap with that may be too wide.", "Calculated moments can open a gap as narrow as this crystal's in one that is really a metal, as r²SCAN's do in TaSe₂, though a real gap may also be wider."]}, "run_times": {"relaxation_and_ground_state": ["The learned potential PET-OMat, first guess at the structure, which DFT may not use (9 atoms): 9 s on 4 vCPUs (AMD EPYC).", "r²SCAN+rVV10 single point (9 atoms, 60 k-points, spin-polarised): 19 s on 4 vCPUs (AMD EPYC).", "r²SCAN+rVV10 single point, 24 runs (spin-polarised, light settings): from 10 s (9 atoms, 270 k-points) to 44 s (18 atoms, 120 k-points) on 16 vCPUs (AMD EPYC), summing to 9.1 min.", "r²SCAN+rVV10 relaxation, 5 runs (spin-polarised): from 21 s (9 atoms, 200 k-points, 4 steps) to 96 s (18 atoms, 300 k-points, 4 steps) on 16 vCPUs (AMD EPYC), summing to 3.7 min.", "r²SCAN+rVV10 single point with band energies, 4 runs (18 atoms, spin-polarised): from 22 s (40 k-points, bands at 13 k-points) to 92 s (300 k-points, bands at 41 k-points) on 16 vCPUs (AMD EPYC), summing to 4.5 min.", "r²SCAN+rVV10+SOC single point with band energies (18 atoms, 40 k-points, bands at 13 k-points): 5.8 min on 16 vCPUs (AMD EPYC).", "Together these used 6.2 vCPU-hours."]}}